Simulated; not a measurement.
{"material": "amorphous SiO₂/largely crystalline HfO₂ with an oxide layer of 50% Gd and 50% Sm, at 3.6×10¹⁴ cations/cm²", "family": "thinner and thicker dipole layers between amorphous silica and largely crystalline hafnia", "design": {"dopant": "Sm", "codopant": "Gd", "share": 50, "cations": 4}, "added_cations_1e14_per_cm2": {"Gd": 1.81, "Sm": 1.81}, "method": "Learned potentials made this structure. NEP89 quenched the two films, and PET-MAD relaxed them, and then, with every mass set to 25 u, melted the middle of the stack at 5000 K, held it at 3200 K for 4.5 ps, cooled it to 1400 K in 9 ps and then to 100 K, and relaxed it. r²SCAN in VASP at 420 eV (PAW, Γ point, dipole correction) then relaxed it for up to 12 steps, towards 0.12 eV/Å. Atoms tagged 0 stayed where the potentials put them, and those tagged 2 moved as one body. A threshold shift is the vacuum step of a blank, which is the same stack with a layer of HfO₂, less this stack's. The learned potential is poor for open 4f shells, so it melted Y in place of Gd, and only the DFT relaxation tells the two apart. There Gd is trivalent, with its 4f electrons held in the core, so their levels are left out of the gap. The learned potential is poor for open 4f shells, so it melted Y in place of Sm, and only the DFT relaxation tells the two apart. There Sm is trivalent, with its 4f electrons held in the core, so their levels are left out of the gap. Our DFT code has no PAW file of Eu, Gd or Yb with 4f in the core, so VASP calculated these cells. The undoped ones are our DFT code's. The blank's layer has as many cations as this one. What HSE06 adds to the blank is taken from a blank with eight. No cell was tested for whether bonds still join the silica to the hafnia.", "check_against_measurements": "At this dose the method failed its check. With La, Al and Y, mean shifts from the blank were 0.165 V off, where predicting no shift gives 0.166, though the three came out in the measured order. From the stack with no layer, which wasn't the check's zero, they were 0.05 V off. The measured values were interpolated or scaled from other doses, and the other elements and quantities are unchecked at this one. Measured with Gd alone, in other stacks: about −0.35 V from a cap of unknown dose, though +0.11 V without the gate's silicon overlayer (Caraveo-Frescas et al., Applied Physics Letters, 2012). No measured shift was compared for Sm.", "limits": "There is no silicon channel, gate metal or fixed charge, and the layer was put at the interface by hand. The potentials have no explicit long-range electrostatics. PET-MAD's energies favour large dipoles more than r²SCAN's do, so it probably exaggerates differences between layers. The slab's free faces can set its gap. The melt's height is fixed by an assumed volume for each oxide, which the added thickness mostly repeats.", "note": "This is one small glass. Its step scatters from glass to glass by 0.6 to 1.2 V, depending on the layer, so only the mean of many is a prediction. A state's shares are of its weight inside VASP's PAW spheres, and another division would give other shares.", "caution": "Some of these results are doubtful; see the notes after them.", "zero_of_the_shifts": "The blank only adds HfO₂ to HfO₂, which should shift nothing, yet its vacuum step lies 0.21 ± 0.05 V from that of the stack with no layer, for an unknown cause. So the zero of these shifts is unsure by about that much, and those from the blank were mostly more negative than the measured ones.", "threshold_shift_of_all_cells_V": {"mean": -0.301, "standard_error": 0.076, "cells": 128, "mean_from_the_stack_with_no_layer": -0.088}, "r2SCAN": {"vacuum_step_hafnia_less_silica_eV": -0.805, "slab_gap_eV": 4.081, "highest_filled_state_shares": {"O": 0.94, "Si": 0.0, "Hf": 0.06, "Gd": 0.0, "Sm": 0.0}, "lowest_empty_state_shares": {"O": 0.16, "Si": 0.01, "Hf": 0.79, "Gd": 0.02, "Sm": 0.02}, "threshold_shift_V": -1.67, "largest_force_left_eV_per_angstrom": 0.226, "dopants": {"Gd": {"effective_coordination_number": 4.95, "oxygen_bond_angstrom": 2.269, "share_of_its_oxygens_on_Si": 0.3, "share_of_its_oxygens_on_Hf": 0.7}, "Sm": {"effective_coordination_number": 4.7, "oxygen_bond_angstrom": 2.311, "share_of_its_oxygens_on_Si": 0.5, "share_of_its_oxygens_on_Hf": 0.7}}, "Si_O_Si_bridges": 42, "oxygens_on_one_Si": 12, "O_O_bonds": 0}, "structure_from_the_learned_potentials": {"cell_angstrom": [10.5, 10.5, 28.0], "elements": "O O O O O O Si Si Si O O O Si O Si Si Si Si O O O O O Si O O O Si O O Si O O O Si O O O Si O O Si O O O O O Si Si O Si O O O O O Si O O Si O Si O Si Si Si O O Si O O O O Hf Hf O Hf Hf O O Hf O O O Hf O O O O O O O Hf O Hf O O O O O Hf Hf O O O Hf Hf Hf O Hf O Hf O O O Hf O Hf O O O O O Hf O O O O O Hf O O Hf O Hf O O O Hf O O Hf Hf O O Gd O Gd O O Sm O O Sm", "tags": "1100110000001101000110000111010110110110110000010000101110000101010101111222211212222121212221212122212221121111211212122121111222121111111122121111111111", "positions_angstrom": [[1.777, 5.198, 12.982], [3.369, 5.682, 10.871], [2.245, 6.961, 6.003], [9.739, 0.756, 5.217], [0.752, 9.406, 9.92], [8.874, 9.833, 10.756], [4.377, 3.445, 6.785], [8.325, 4.834, 6.565], [2.793, 5.748, 6.932], [3.972, 4.904, 6.152], [1.731, 2.239, 8.855], [9.006, 8.667, 5.544], [9.106, 9.826, 16.034], [5.886, 7.945, 12.282], [6.05, 4.673, 8.793], [7.592, 0.028, 11.436], [5.438, 9.182, 6.621], [8.047, 7.608, 6.342], [8.058, 1.578, 6.988], [2.499, 1.616, 11.447], [6.331, 10.125, 10.507], [2.16, 9.079, 7.754], [0.265, 2.458, 6.793], [9.608, 6.411, 8.576], [4.755, 3.789, 8.345], [6.714, 3.876, 10.114], [3.36, 7.516, 12.776], [10.414, 10.271, 11.003], [3.973, 8.956, 5.946], [9.67, 4.551, 12.818], [6.451, 1.424, 6.865], [7.695, 1.663, 11.36], [4.393, 5.114, 13.307], [10.213, 9.863, 7.424], [0.694, 4.033, 12.607], [1.003, 3.676, 11.045], [1.187, 9.284, 5.346], [5.605, 6.083, 9.447], [3.952, 0.926, 11.298], [9.506, 5.06, 7.678], [9.212, 6.109, 10.11], [3.222, 5.832, 12.513], [5.422, 9.258, 8.264], [1.712, 4.614, 7.404], [3.032, 2.526, 6.671], [6.487, 8.022, 6.215], [5.645, 2.652, 6.153], [4.052, 6.578, 9.69], [9.346, 2.083, 6.127], [3.34, 6.514, 8.244], [2.411, 8.58, 6.218], [6.914, 4.845, 7.412], [9.499, 0.542, 15.026], [8.411, 7.38, 7.95], [0.026, 1.325, 10.544], [7.504, 10.08, 12.963], [1.345, 2.227, 10.425], [0.404, 7.352, 8.347], [8.251, 6.157, 5.628], [1.647, 2.975, 7.426], [6.047, 0.08, 6.062], [4.393, 8.443, 11.852], [5.942, 1.275, 8.398], [6.555, 2.829, 11.42], [10.173, 9.781, 5.803], [5.432, 0.004, 9.231], [8.738, 3.546, 5.644], [5.107, 2.073, 11.575], [0.667, 8.96, 8.368], [5.523, 7.534, 15.09], [4.097, 8.079, 10.301], [3.986, 0.451, 9.761], [5.532, 9.981, 14.865], [2.006, 4.488, 21.251], [9.004, 4.481, 21.257], [0.255, 0.346, 20.959], [0.26, 7.071, 22.352], [3.746, 8.698, 15.135], [5.629, 9.854, 19.121], [7.258, 5.596, 20.972], [2.163, 5.941, 17.101], [7.258, 0.347, 20.966], [5.509, 5.927, 22.783], [0.239, 3.068, 20.768], [3.756, 1.818, 22.352], [6.101, 7.202, 18.574], [2.005, 0.678, 22.769], [0.624, 2.643, 13.529], [5.503, 3.116, 22.736], [1.685, 9.647, 18.993], [2.015, 8.371, 22.715], [3.774, 8.32, 20.764], [0.251, 1.819, 22.351], [10.419, 9.511, 16.979], [3.764, 7.073, 22.352], [1.857, 7.059, 18.636], [9.01, 8.368, 22.729], [9.842, 2.056, 18.003], [2.01, 5.931, 22.775], [1.998, 3.118, 22.718], [5.51, 9.733, 21.248], [0.179, 8.123, 18.603], [9.006, 0.673, 22.777], [3.759, 0.347, 20.957], [5.514, 8.369, 22.727], [6.898, 8.434, 13.96], [0.962, 0.699, 14.209], [5.509, 4.482, 21.26], [5.574, 4.357, 19.118], [8.778, 6.333, 15.86], [2.997, 6.891, 15.562], [10.142, 3.937, 17.707], [5.501, 0.673, 22.775], [7.081, 5.448, 16.531], [8.651, 7.323, 17.806], [7.254, 1.819, 22.359], [7.722, 10.163, 16.932], [9.005, 9.732, 21.25], [9.335, 4.238, 15.829], [9.013, 5.926, 22.781], [3.764, 3.068, 20.771], [9.119, 9.447, 19.221], [3.762, 5.595, 20.967], [6.157, 0.797, 16.171], [8.668, 8.46, 15.264], [2.519, 1.464, 18.682], [7.901, 6.545, 13.915], [8.997, 3.116, 22.735], [7.252, 3.066, 20.774], [2.008, 9.737, 21.244], [3.68, 9.294, 16.976], [0.256, 5.594, 20.966], [7.291, 8.751, 18.661], [3.819, 4.716, 16.846], [0.825, 0.804, 17.852], [1.577, 4.197, 18.173], [2.402, 9.915, 14.4], [4.11, 10.033, 12.161], [3.748, 10.332, 18.566], [4.817, 1.376, 17.509], [0.254, 8.318, 20.766], [7.262, 7.073, 22.358], [7.024, 5.52, 18.541], [7.264, 8.317, 20.769], [0.178, 6.217, 16.709], [3.814, 3.208, 18.379], [0.342, 10.2, 12.539], [8.059, 5.616, 11.836], [6.902, 2.297, 15.293], [8.899, 4.735, 19.01], [8.665, 2.886, 14.202], [1.39, 1.329, 16.102], [7.07, 3.752, 12.65], [5.084, 5.468, 15.279]]}, "structure_after_r2SCAN": {"cell_angstrom": [10.5, 10.5, 28.0], "elements": "O O O O O O Si Si Si O O O Si O Si Si Si Si O O O O O Si O O O Si O O Si O O O Si O O O Si O O Si O O O O O Si Si O Si O O O O O Si O O Si O Si O Si Si Si O O Si O O O O Hf Hf O Hf Hf O O Hf O O O Hf O O O O O O O Hf O Hf O O O O O Hf Hf O O O Hf Hf Hf O Hf O Hf O O O Hf O Hf O O O O O Hf O O O O O Hf O O Hf O Hf O O O Hf O O Hf Hf O O Gd O Gd O O Sm O O Sm", "tags": "1100110000001101000110000111010110110110110000010000101110000101010101111222211212222121212221212122212221121111211212122121111222121111111122121111111111", "positions_angstrom": [[1.422, 5.494, 12.781], [3.224, 5.766, 10.801], [2.245, 6.961, 6.003], [9.739, 0.756, 5.217], [0.666, 9.442, 9.911], [8.762, 9.97, 10.717], [4.377, 3.445, 6.785], [8.325, 4.834, 6.565], [2.793, 5.748, 6.932], [3.972, 4.904, 6.152], [1.731, 2.239, 8.855], [9.006, 8.667, 5.544], [8.811, 10.144, 15.871], [5.764, 7.942, 12.21], [6.05, 4.673, 8.793], [7.493, 0.113, 11.467], [5.438, 9.182, 6.621], [8.047, 7.608, 6.342], [8.058, 1.578, 6.988], [2.391, 1.671, 11.419], [6.245, 10.234, 10.519], [2.16, 9.079, 7.754], [0.265, 2.458, 6.793], [9.608, 6.411, 8.576], [4.755, 3.789, 8.345], [6.718, 3.858, 10.076], [3.16, 7.645, 12.649], [10.317, 10.348, 10.962], [3.973, 8.956, 5.946], [9.404, 4.656, 12.628], [6.451, 1.424, 6.865], [7.571, 1.765, 11.577], [3.989, 5.143, 13.245], [10.213, 9.863, 7.424], [0.455, 4.228, 12.422], [0.884, 3.78, 10.911], [1.187, 9.284, 5.346], [5.581, 6.062, 9.503], [3.846, 0.982, 11.246], [9.506, 5.06, 7.678], [9.169, 6.146, 10.096], [2.941, 5.985, 12.414], [5.422, 9.258, 8.264], [1.712, 4.614, 7.404], [3.032, 2.526, 6.671], [6.487, 8.022, 6.215], [5.645, 2.652, 6.153], [4.024, 6.61, 9.68], [9.346, 2.083, 6.127], [3.34, 6.514, 8.244], [2.411, 8.58, 6.218], [6.914, 4.845, 7.412], [9.24, 0.798, 14.808], [8.411, 7.38, 7.95], [-0.065, 1.397, 10.478], [7.362, 10.038, 12.936], [1.255, 2.298, 10.393], [0.404, 7.352, 8.347], [8.251, 6.157, 5.628], [1.647, 2.975, 7.426], [6.047, 0.08, 6.062], [4.289, 8.494, 11.779], [5.942, 1.275, 8.398], [6.417, 2.925, 11.434], [10.173, 9.781, 5.803], [5.367, 0.026, 9.214], [8.738, 3.546, 5.644], [4.981, 2.15, 11.521], [0.667, 8.96, 8.368], [5.068, 7.563, 14.876], [4.065, 8.133, 10.22], [3.911, 0.497, 9.705], [5.391, 10.101, 14.789], [1.696, 5.013, 21.093], [8.694, 5.007, 21.099], [-0.055, 0.872, 20.801], [-0.05, 7.596, 22.194], [3.471, 8.956, 15.007], [5.354, 10.341, 18.972], [6.948, 6.122, 20.814], [1.886, 6.33, 16.897], [6.948, 0.873, 20.808], [5.199, 6.453, 22.625], [-0.071, 3.593, 20.61], [3.446, 2.344, 22.194], [5.896, 7.716, 18.357], [1.695, 1.204, 22.611], [0.502, 2.876, 13.382], [5.193, 3.641, 22.579], [1.418, 10.085, 18.861], [1.705, 8.896, 22.557], [3.464, 8.846, 20.606], [-0.059, 2.345, 22.193], [10.119, 9.895, 16.838], [3.454, 7.598, 22.194], [1.417, 7.454, 18.397], [8.7, 8.894, 22.571], [9.597, 2.467, 17.862], [1.7, 6.457, 22.617], [1.688, 3.643, 22.56], [5.2, 10.258, 21.09], [-0.149, 8.601, 18.541], [8.696, 1.198, 22.619], [3.449, 0.873, 20.799], [5.204, 8.895, 22.569], [6.595, 8.526, 13.98], [0.822, 0.978, 14.058], [5.199, 5.008, 21.102], [5.263, 4.918, 18.976], [8.577, 6.588, 15.79], [2.223, 7.545, 15.425], [9.918, 4.352, 17.651], [5.191, 1.198, 22.617], [6.916, 5.852, 16.534], [8.533, 7.731, 17.794], [6.944, 2.344, 22.201], [7.439, 10.588, 16.75], [8.695, 10.258, 21.092], [8.937, 4.439, 15.786], [8.703, 6.451, 22.623], [3.454, 3.594, 20.613], [8.822, 10.015, 19.068], [3.452, 6.12, 20.809], [5.796, 1.094, 16.008], [8.341, 8.704, 15.242], [2.224, 1.875, 18.461], [7.662, 6.664, 13.915], [8.687, 3.642, 22.577], [6.942, 3.591, 20.616], [1.698, 10.262, 21.086], [3.508, 9.686, 16.82], [-0.054, 6.119, 20.808], [7.017, 9.271, 18.528], [3.532, 5.125, 16.522], [0.524, 1.185, 17.708], [1.365, 4.613, 18.13], [2.423, 10.434, 14.234], [4.045, 10.084, 12.09], [3.456, 10.744, 18.39], [4.512, 1.771, 17.325], [-0.056, 8.844, 20.608], [6.952, 7.598, 22.201], [6.782, 6.018, 18.497], [6.954, 8.843, 20.611], [-0.068, 6.207, 16.469], [3.516, 3.668, 18.22], [0.212, 10.295, 12.505], [7.794, 5.846, 11.725], [6.398, 2.674, 15.144], [8.633, 5.157, 18.9], [8.452, 3.048, 14.145], [1.064, 1.62, 15.932], [6.758, 3.978, 12.618], [5.179, 5.286, 15.038]]}, "notes_on_the_results": {"known_limit": "Where our DFT code holds a lanthanide's 4f shell in the core, it uses pslibrary's PAW files with an added f projector. That projector was set by agreement with VASP, so a repeat in VASP isn't wholly independent. "}, "run_times": ["melt and quench of 2 cells with the learned potential PET-MAD, 64 runs (154 atoms): 2,703 to 4,880 s each on 4 vCPUs (AMD EPYC).", "r²SCAN relaxation in VASP, 128 runs (154 atoms): 825 to 3,685 s each on 16 vCPUs (AMD EPYC, Intel Xeon).", "HSE06 single point in VASP, 4 runs (154 atoms): 1,452 to 1,565 s each on 16 vCPUs (AMD EPYC)."]}